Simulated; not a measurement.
{"material": "amorphous Ta₈₇Zr₁₃ oxide", "nominal_atomic_percent": {"O": 70.89, "Ta": 25.33, "Zr": 3.78}, "how_its_cells_were_made": "The learned potential PET-MAD-S 1.6 cooled 6 melts of about 102 atoms (starting temperature 4200 to 4400 K) at 91 to 97 K/ps, with its pressure corrected to DFT's, to 45% of their starting temperature, and then to 300 K in a few ps. VASP, in r²SCAN+rVV10 without spin, then relaxed each glass's atoms and volume at 0 K. Springs kept the hot anions from pairing. So fast a quench leaves more disorder than a real glass has, and the composition may really crystallise or unmix.", "cell": "Number 6 of 6. One cell's values scatter about the glass's.", "atoms_in_the_cell": {"O": 73, "Ta": 26, "Zr": 4}, "structure": {"method": "A learned potential's quench, last relaxed in r²SCAN+rVV10 by our DFT code.", "cubic_cell_side_angstrom": 11.294, "positions_angstrom": {"O": [[4.08, 1.65, 2.69], [9.08, 9.87, 2.52], [0.26, 9.41, 3.56], [5.53, 0.21, 7.3], [2.83, 4.09, 6.89], [7.59, 8.17, 8.76], [9.14, 2.23, 6.61], [8.33, 7.27, 2.75], [4.23, 10.68, 0.82], [9.25, 8.62, 4.87], [6.0, 1.67, 10.84], [10.56, 3.91, 8.83], [3.52, 1.48, 6.36], [7.21, 3.3, 1.31], [7.28, 1.81, 8.36], [0.36, 3.37, 5.93], [3.48, 9.71, 5.67], [3.13, 5.94, 10.43], [6.44, 10.62, 9.61], [0.58, 0.68, 6.39], [2.41, 6.84, 7.95], [2.86, 10.61, 3.26], [6.54, 8.97, 6.25], [2.53, 3.21, 10.53], [0.41, 1.14, 3.09], [8.49, 2.97, 10.44], [7.01, 5.74, 1.27], [0.62, 4.93, 11.03], [9.07, 6.01, 10.25], [0.0, 6.0, 6.59], [1.86, 3.42, 1.78], [5.57, 9.18, 2.82], [2.67, 7.8, 3.7], [2.06, 0.76, 0.89], [5.09, 0.25, 4.49], [8.04, 6.7, 6.61], [3.74, 0.45, 9.53], [11.08, 1.99, 10.91], [9.8, 9.71, 9.82], [10.68, 7.58, 1.25], [10.83, 10.94, 0.97], [4.35, 9.13, 8.34], [10.02, 1.04, 8.67], [2.63, 9.03, 10.67], [8.48, 0.22, 10.97], [1.38, 2.31, 8.39], [9.66, 0.29, 4.63], [7.69, 8.71, 0.36], [4.61, 4.19, 0.93], [0.23, 7.28, 9.56], [9.56, 5.01, 1.18], [5.67, 4.92, 6.96], [5.98, 2.64, 5.41], [10.44, 6.48, 3.88], [2.35, 2.26, 4.44], [3.86, 6.44, 5.52], [10.12, 8.24, 7.53], [8.84, 10.47, 7.05], [4.97, 2.72, 8.31], [7.47, 4.71, 3.75], [5.01, 6.66, 8.42], [1.13, 8.62, 6.12], [1.71, 5.16, 4.28], [5.21, 7.74, 0.07], [4.3, 4.12, 3.85], [6.65, 5.07, 9.95], [1.03, 10.99, 9.88], [5.14, 6.37, 2.87], [7.94, 4.21, 7.8], [9.02, 1.53, 2.02], [2.6, 5.92, 1.91], [6.46, 0.45, 1.97], [10.08, 4.07, 3.86]], "Ta": [[2.05, 9.31, 4.45], [7.91, 4.68, 11.21], [6.37, 3.16, 7.18], [8.99, 5.39, 2.95], [0.53, 7.5, 7.52], [10.6, 0.03, 10.46], [9.09, 2.74, 8.57], [3.4, 5.94, 3.61], [10.01, 8.35, 3.05], [8.47, 8.54, 6.53], [9.94, 0.56, 6.45], [2.75, 10.87, 10.85], [0.05, 4.95, 4.97], [1.77, 2.24, 6.55], [4.8, 10.84, 2.61], [0.73, 3.2, 9.95], [4.32, 1.95, 4.69], [5.53, 0.99, 9.14], [4.98, 9.83, 6.79], [7.46, 1.43, 0.76], [10.1, 0.24, 2.72], [2.08, 1.78, 2.48], [10.75, 6.44, 11.02], [2.91, 4.66, 0.46], [3.75, 5.68, 7.16], [7.92, 9.55, 10.05]], "Zr": [[6.38, 7.73, 1.64], [3.92, 7.69, 9.9], [5.87, 4.42, 2.53], [6.99, 6.18, 8.24]]}}, "density": {"method": "The volume that VASP's r²SCAN+rVV10 gave after the learned potential's quench.", "known_error": "It was 4% from the measured density (root mean square) in 45 oxide glasses and dense films.", "g_per_cm3": 7.19}, "thermal_conductivity": {"method": "Calculated by the harmonic theory of Allen and Feldman, in r²SCAN+rVV10 without spin, by our plane-wave PAW DFT code. That relaxed the cell's atoms again at its volume, to 0.003 eV/Å, and found its force constants by perturbation theory, at 500 eV and Γ. They were interpolated to 4×4×4 wavevectors, with the long-ranged forces of the Born charges. A mode's diffusivity sums its couplings to the others by the heat flux, and we gave that sum's delta function a Gaussian's standard deviation of 1.1 meV, which is four spacings of the lower half of the modes. The modes have Bose–Einstein statistics, and the structure is frozen at every temperature. Anharmonicity, the long free paths of sound waves, any electrons' heat and a film's interfaces are left out.", "known_error": "It usually reads low, and it failed its check on films. For about 55 bulk oxide glasses at room temperature, it gave a median 0.8 of the measured value, and 0.65 to 1.1 for eight in ten. About a quarter of those were measured as diffusivities, which we multiplied by our own heat capacities. For 19 oxide and nitride films the median was 0.8 too, but that range was 0.5 to 1.6, and it predicted the changes between one laboratory's films no better than assuming none. In–Zn and In–Ga–Zn oxides read 0.45 to 0.75, and no oxide of Hf or Zr could be checked. Other temperatures are nearly unchecked, and the cold values can be much lower still, as Si₃N₄'s was at 100 K.", "at_300_k_w_per_m_k": 0.643, "along_x_y_and_z_at_300_k_w_per_m_k": [0.705, 0.589, 0.636], "by_temperature_w_per_m_k": {"100 K": 0.348, "150 K": 0.46, "200 K": 0.539, "250 K": 0.599, "300 K": 0.643, "400 K": 0.703, "500 K": 0.738, "600 K": 0.76}}, "dielectric_response": {"method": "Perturbation theory in r²SCAN+rVV10 by our DFT code, on a shifted 2×2×2 mesh, with the ions' part from the harmonic modes at Γ. One soft mode can dominate that part in a cell.", "known_error": "These weren't themselves checked against measurements. In 356 oxide cells both constants were a median 2% above those of a method in VASP, whose static constant erred by about 25% against measured oxides. That one was 1.6 to 1.8 times too high for five of nine films with much La or Zr, and only 0.4 to 0.6 of the four highest measured constants, those of Nb₂O₅, SrTa₂O₆, LaLuO₃ and a bismuth borate.", "electronic_dielectric_constant": 4.22, "static_dielectric_constant": 19.6, "mean_born_charges_e": {"O": -2.49, "Ta": 6.14, "Zr": 5.63}}, "run_times": ["r²SCAN+rVV10 relaxation, perturbation theory with a field and Allen–Feldman sums in our DFT code (103 atoms): 690 s on 16 vCPUs (AMD EPYC)."]}